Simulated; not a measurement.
{"formula": "Zn4P6N12Se", "space_group": "I-43m", "property": "large polarons", "method": {"name": "r²SCAN, by Fröhlich's model and Feynman's solution of it, from the band masses, the Born charges and the vibrations at Γ", "program": "dft", "known_error": "In our tests on six simple semiconductors and halides, the electrons' coupling lay within 20% of the value that follows from measurements in five (listed by Devreese, arXiv:cond-mat/0004497) and was half of it in CuCl (whose measured phonon we took from memory), and holes, edges of d or f bands and compounds of Pb, Bi or Po weren't tested."}, "notes": ["Spin–orbit coupling is left out. Where an edge is made of the levels of Se, other than s levels, it can change that carrier's mass severalfold, and the other values change with the mass.", "Masses are in electron masses, at the polar phonons' energy from each band edge, and α is the Fröhlich coupling. The model leaves out short-range forces, which can trap a carrier whatever its α.", "The remaining notes are on the crystal's structure and ground state.", "The gap in r²SCAN is typically 20 to 30% too narrow, by our tests."], "values": {"electron_frohlich_coupling": 1.31, "electron_polaron_binding_meV": 114, "electron_polaron_mass_m_e": 1.1, "hole_frohlich_coupling": 2.72, "hole_polaron_binding_meV": 243, "hole_polaron_mass_m_e": 8.4, "mean_longitudinal_polar_phonon_meV": 86}, "structure": {"cell": {"a": 8.225}, "sites": [["Zn", "8c", 0.1716, 0.1716, 0.1716], ["P", "12d", 0.25, 0.5, 0], ["N", "24g", 0.141, 0.141, 0.4128], ["Se", "2a", 0, 0, 0]], "relaxed_in": "r²SCAN", "starting_structure": "a calculated one from the Open Quantum Materials Database"}, "ground_state": {"method": "r²SCAN", "program": "dft", "energy_above_hull_meV_per_atom": 0, "magnetic_order": "none"}, "notes_on_the_results": {"notes": ["ε∞ is 4.30 and ε₀ is 8.18, and 1/ε∞ − 1/ε₀, as a mean over directions, is 0.110. The longitudinal polar modes that screen most lie between 27 and 142 meV. One mean stands for them only roughly.", "Electrons, at Γ: the conductivity mass is 0.85, and α uses ⟨√m⟩² = 0.81. Summed over the polar modes, α is 1.31, and with a mean phonon of 86 meV the length √(ħ/2mω) is 7.4 Å. The polaron is bound by 114 meV, and its mass is 1.1.", "Holes, at N: the conductivity mass is 4.3, and α uses ⟨√m⟩² = 3.5. Summed over the polar modes, α is 2.72, and with a mean phonon of 86 meV the length √(ħ/2mω) is 3.6 Å. The polaron is bound by 243 meV, and its mass is 8.4. With the band's anisotropy, the coupling adds to the polaron's mass, to first order, as α = 3.29 would in a round band. By direction and band, the masses run from about 1.7 to 12 or more, so one mass stands for them only roughly. So heavy a carrier, with so short a length, may really be a small polaron, which this model doesn't describe. The band is no ellipsoid, and by a rough estimate its warping could change the polaron's mass by a tenth to a fifth. Another valley at H, 0.08 eV further from the gap, is left out.", "Each band within 0.12 eV of an edge is calculated out to 0.4 Å⁻¹ from it, and interpolated smoothly between the calculated directions. The conductivity mass is from the carriers' mean squared speed in those bands, by Boltzmann's weights. Their kT is set to two fifths of the phonons' energy, so that a parabolic band's current would be carried at that energy.", "For the coupling and the range of masses, a band is taken as a parabola in each direction, which understates α and the polaron's mass where it flattens further out. Where it doesn't reach the phonons' energy, the parabola is fitted where it comes nearest to that, and is rough. In the coupling, a split-off band counts by its Boltzmann factor at 300 K, or is left out if it's over 0.04 eV away and flat in some direction. A polaron's mass is the conductivity mass times the factor that Feynman's whole solution gives for the ellipsoid that best fits its band."]}, "run_times": {"this_property": ["r²SCAN DFPT Γ-point phonons, permittivity and Born charges with their ground state (23 atoms, 32 k-points, 160-point k-mesh for the field's response in a reduced basis): 7.8 min on 16 vCPUs (Intel Xeon).", "r²SCAN single point with band energies, 2 runs (23 atoms, 32 k-points, bands at 49 k-points): 15 to 21 s each on 16 vCPUs (AMD EPYC).", "r²SCAN single point with band energies, 4 runs (23 atoms, 32 k-points): from 9 s (bands at 2 k-points) to 3.6 min (bands at 169 k-points) on 4 vCPUs, summing to 4.1 min.", "Together these used 2.5 vCPU-hours."]}}